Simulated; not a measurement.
{"formula": "Co4CuAl5", "space_group": "P4/mmm", "property": "magnetic moments under pressure", "method": {"name": "r²SCAN, from cells of slightly less and more volume with the shape and atoms relaxed, at 0 K", "program": "dft", "known_error": "In our tests of r²SCAN on three strongly magnetic metals, the net moment's fall with pressure was within 12% of the measured one in two of them, but three times too small in YFe₂, and in 29 crystals whose d ln m/d ln V was 1 or more, another meta-GGA found no magnetic order in half, and typically differed by a factor of two in the rest."}, "notes": ["The remaining notes are on the crystal's structure and ground state.", "r²SCAN puts the magnetic metals Cr, Fe and Co too low in energy beside many of their compounds, so one that has been made can seem unstable, most of all where that element is among its competing phases.", "r²SCAN can give a metal moments that are too large, or that the real one lacks, and can choose the wrong order."], "caution": "The crystal's structure or ground state is in some doubt; see the notes after the results.", "structure": {"cell": {"a": 2.838, "c": 14.507}, "sites": [["Co", "2g", 0, 0, 0.2054], ["Co", "2g", 0, 0, 0.4023], ["Cu", "1a", 0, 0, 0], ["Al", "1d", 0.5, 0.5, 0.5], ["Al", "2h", 0.5, 0.5, 0.1098], ["Al", "2h", 0.5, 0.5, 0.3047]], "relaxed_in": "r²SCAN", "starting_structure": "a calculated one from the Open Quantum Materials Database"}, "values": {"log_moment_slope_with_log_volume": 3.96, "hydrostatic_bulk_modulus_GPa": 166}, "ground_state": {"method": "r²SCAN", "program": "dft", "energy_above_hull_meV_per_atom": 5, "magnetic_order": "antiferromagnetic"}, "notes_on_the_results": {"notes": ["With 2% less and more volume (steps of 0.02 in ln V), and the shape and atoms relaxed, in the same magnetic order, the pressure changes by +3.48 and −3.16 GPa, which is a bulk modulus of 166 GPa. Each 1% of volume changes a by 0.32% and c by 0.37%.", "The integral of the spin density's size, which is 0.30 μB per atom, changes by −7.92% when squeezed and by +7.92% when stretched, so d ln m/d ln V is 3.96.", "The remaining notes are on the crystal's structure and ground state.", "In its magnetic order, a distortion strains the crystal by up to 0.9%, which is averaged out in the structure that is given."]}, "run_times": {"this_property": ["r²SCAN relaxation in a fixed cell, 6 runs (20 atoms, 459 k-points, spin-polarised): from 60 s (2 steps) to 2.1 min (4 steps) on 16 vCPUs (AMD EPYC), summing to 9.0 min."]}}